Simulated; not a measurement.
{"formula": "MgV6O15", "space_group": "Cm", "property": "surface energy and work function", "of": {"face": "(1 0 0)", "terminations": ["O, with O at 0.16 Å, V at 0.48 Å and O at 0.81 Å beneath it as cut", "O, with O at 0.15 Å, V at 0.48 Å and O at 0.89 Å beneath it as cut"]}, "method": {"name": "r²SCAN on a slab", "program": "dft", "known_error": "In our r²SCAN tests on four faces of Fe and Ni, work functions were 0.25 to 1.0 eV too low, and Fe's mean surface energy matched measurement; other magnets' are untested."}, "notes": ["The slab was started in the crystal's magnetic order, and no other was tried at the face.", "The surface stress is rough: in our test on one face of a metal, it went from 0.8 to 1.9 N/m with the mesh and the thickness.", "The moments are sizes, for each element's outermost atoms, however deep those lie. Each is within a sphere whose radius is about 0.4 of its atom's shortest bond, so a change in that bond at the face changes the value by that alone.", "The cut breaks 16.7 V–O (1.97 to 2.49 Å) bonds per nm², for the two new faces together.", "The slab's two sides differ, so its energy and stress are their means, and any pair of numbers is in the order of the terminations.", "The slab's atoms weren't shaken in DFT, so any distortion that orders the orbitals at the face may have been missed. In our tests with a U on six faces whose ions have a choice of orbitals, shaking lowered two surface energies, by 12 and 23%.", "The slab is bare and stoichiometric. A learned potential (PET-OMat) chose its cut and starting positions, from which r²SCAN relaxed it, with its middle held. A reconstruction may have been missed, and no other thickness was tried.", "The remaining notes are on the crystal's structure and ground state.", "Without a U, r²SCAN can turn an insulating oxide or halide with moments into a metal.", "r²SCAN can give a metal moments that are too large, or that the real one lacks, and can choose the wrong order."], "caution": "Some of these results are doubtful; see the notes after them.", "structure": {"cell": {"a": 15.395, "b": 3.561, "c": 10.105, "beta": 111.85}, "sites": [["Mg", "2a", 0, 0, 0], ["V", "2a", 0.0908, 0, 0.7346], ["V", "2a", 0.27, 0, 0.0433], ["V", "2a", 0.3184, 0, 0.7409], ["V", "2a", 0.6357, 0, 0.516], ["V", "2a", 0.6848, 0, 0.2075], ["V", "2a", 0.8499, 0, 0.5049], ["O", "2a", 0.0868, 0, 0.8957], ["O", "2a", 0.162, 0, 0.5787], ["O", "2a", 0.2186, 0, 0.1994], ["O", "2a", 0.2465, 0, 0.857], ["O", "2a", 0.3422, 0, 0.5605], ["O", "2a", 0.3809, 0, 0.1083], ["O", "2a", 0.4235, 0, 0.8726], ["O", "2a", 0.534, 0, 0.4017], ["O", "2a", 0.5685, 0, 0.1188], ["O", "2a", 0.6129, 0, 0.7004], ["O", "2a", 0.7076, 0, 0.4059], ["O", "2a", 0.736, 0, 0.0558], ["O", "2a", 0.7981, 0, 0.6965], ["O", "2a", 0.8578, 0, 0.3533], ["O", "2a", 0.977, 0, 0.6265]], "relaxed_in": "r²SCAN", "starting_structure": "a calculated one from the Materials Project", "slab": {"atoms": 44, "thickness_A": 14.3, "surface_cell": {"a": 3.56, "b": 10.11, "gamma": 90.0}}}, "values": {"mean_surface_energy_J_per_m2": 0.63, "work_function_eV": [5.15, 5.44], "mean_tensile_surface_stress_averaged_over_directions_N_per_m": 1.7, "outer_atoms_move_out_from_slab_middle_A": [{"O": 0.11}, {"O": 0.29}], "moment_within_spheres_of_topmost_atoms_μB": [{"V": 0.54}, {"V": 0.1}], "their_moment_within_spheres_in_the_crystal_μB": [{"V": 0.6}, {"V": 0.11}]}, "ground_state": {"method": "r²SCAN", "program": "dft", "energy_above_hull_meV_per_atom": 50, "magnetic_order": "ferromagnetic", "kind_of_order_is_decided_in_this_method": false}, "notes_on_the_results": {"notes": ["In r²SCAN+U (U = 1 eV on V) the crystal is a metal. Here it's relaxed and cut without the U, which our slabs keep only for closed shells, or for magnets with a clear gap. The slab's d or f electrons may still have settled in other orbitals than the crystal's, which isn't checked directly.", "Another cut of this face gives 0.56 J/m², as the mean of its two sides.", "The remaining notes are on the crystal's structure and ground state.", "The crystal's relaxation moved far from the starting structure.", "The crystal's relaxation began in space group P1 with 22 atoms in the primitive cell, and ended within 0.03 Å of the higher symmetry of space group Cm.", "The magnetic order is undecided, since the lowest states are too close to rank with confidence.", "The ground state's Fermi level lies about 0.9 eV above a gap of about 1.3 eV, with 2 electrons between them for every 22 atoms."]}, "run_times": {"this_property": ["The learned potential PET-OMat, first guess at the structure, which DFT may not use (22 atoms): 11 s on 4 vCPUs (AMD EPYC).", "The learned potential PET-OMat, screening and relaxations of candidate slabs, 4 runs: from 3.9 min (at most 96 atoms, 1 face) to 8.9 min (at most 96 atoms, 13 faces) on 16 vCPUs (AMD EPYC), summing to 24 min.", "r²SCAN relaxation in a fixed cell, 4 runs (spin-polarised, cell with vacuum): from 2.2 min (44 atoms, 44 k-points, 8 steps) to 13 min (88 atoms, 30 k-points, 7 steps) on 16 vCPUs, summing to 25 min.", "r²SCAN single point, 7 runs (spin-polarised): from 3.1 min (66 atoms, 64 k-points, cell with vacuum) to 7.6 min (22 atoms, 960 k-points) on 16 vCPUs, summing to 41 min.", "Together these used 24 vCPU-hours.", "These runs were for 4 cuts of its faces together."]}}